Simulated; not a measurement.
{"formula": "SrPdSi", "space_group": "P2_13", "property": "plasma frequency and Fermi velocity", "method": {"name": "r²SCAN", "program": "The DFT code and BoltzTraP2 26.3.1", "known_error": "In our tests on 28 metals, its plasma frequencies missed the measured ones by 13% in the median and were mostly too high, most of all in the magnets Fe and FeSn, at 1.7 and 2.6 times the measured."}, "notes": ["BoltzTraP2 interpolated the bands from 48 irreducible k-points. The sums over the Fermi surface are at 300 K, without spin–orbit coupling. The plasma frequency is Drude's, unscreened. All electrons are taken to have one mean free path λ, which isn't calculated. Correlations that make electrons heavier are left out."], "caution": "The crystal's structure or ground state is in some doubt; see the notes after the results.", "structure": {"cell": {"a": 6.527}, "sites": [["Sr", "4a", 0.1195, 0.1195, 0.1195], ["Pd", "4a", 0.8405, 0.8405, 0.8405], ["Si", "4a", 0.4117, 0.4117, 0.4117]], "relaxed_in": "r²SCAN", "starting_structure": "a calculated one from the Materials Project"}, "values": {"plasma_frequency_eV": 2.58, "rms_fermi_velocity_1e5_m_per_s": 5.5, "resistivity_times_mean_free_path_1e-16_ohm_m2": 41.1}, "ground_state": {"method": "r²SCAN", "program": "dft", "energy_above_hull_meV_per_atom": 0, "magnetic_order": "none"}, "notes_on_the_results": {"notes": ["The remaining notes are on the crystal's structure and ground state.", "Learned potentials relaxed some other structures of this formula and put them higher, and DFT didn't calculate them, so one may still be lower."]}, "run_times": {"this_property": ["r²SCAN single point with band energies (12 atoms, 250 k-points, bands at 22 k-points): 16 s on 4 vCPUs (AMD EPYC).", "r²SCAN single point with band energies, 2 runs (12 atoms, 250 k-points): 8 s (bands at 48 k-points) and 52 s (bands at 320 k-points) on 16 vCPUs.", "BoltzTraP2, band interpolation and Boltzmann transport, 2 runs (12 atoms, 6 bands): 3 s (48 irreducible k-points) and 4 s (22 irreducible k-points) on 4 vCPUs (AMD EPYC).", "Together these used 18 vCPU-minutes."]}}